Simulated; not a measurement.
{"formula": "Ba6Pd3O", "space_group": "Cmc2_1", "property": "electric field gradients and quadrupole couplings", "method": {"name": "r²SCAN", "program": "dft", "known_error": "In our tests on 74 crystals, none a known magnet or with a U, 83 quadrupole couplings lay typically 10% from the measured ones, but small ones can be far off, and in four salts with nearly degenerate d orbitals Fe's Mössbauer splittings were mostly 1.6 to 3 times too large."}, "notes": ["The gradients are for atoms at rest. Vzz is the tensor's principal value of largest size. A coupling is the size of eQVzz/h, for the isotope's tabulated quadrupole moment Q (Stone, IAEA, INDC(NDS)-0833, 2021). A site's number counts its element's sites in the structure's order.", "The gradients are those of the magnetic state, whose order, uneven filling of the orbitals or slight distortion can give a site a gradient or an asymmetry that the structure's symmetry forbids. Where it makes a site's atoms differ, the largest is given. An NQR line leaves out the hyperfine field of that order, which would split it."], "caution": "Some of these results are doubtful; see the notes after them.", "values": {"sites": {"Ba1": {"Vzz_1e21_V_per_m2": -11.5, "asymmetry": 0.07, "isotope": "137Ba", "quadrupole_coupling_size_MHz": 65.9, "highest_NQR_line_MHz": 33.0}, "Ba2": {"Vzz_1e21_V_per_m2": -18.9, "asymmetry": 0.23, "isotope": "137Ba", "quadrupole_coupling_size_MHz": 108, "highest_NQR_line_MHz": 54.5}, "Ba3": {"Vzz_1e21_V_per_m2": -11.8, "asymmetry": 0.55, "isotope": "137Ba", "quadrupole_coupling_size_MHz": 67.6, "highest_NQR_line_MHz": 35.5}, "Ba4": {"Vzz_1e21_V_per_m2": 4.11, "asymmetry": 0.61, "isotope": "137Ba", "quadrupole_coupling_size_MHz": 23.4, "highest_NQR_line_MHz": 12.4}, "Pd1": {"Vzz_1e21_V_per_m2": null}, "Pd2": {"Vzz_1e21_V_per_m2": null}, "O": {"Vzz_1e21_V_per_m2": -0.28, "asymmetry": 0.57, "Vzz_axis": "at 40° to its shortest bond (to Ba)", "isotope": "17O", "quadrupole_coupling_size_MHz": 0.174, "highest_NQR_line_MHz": 0.049}}}, "structure": {"cell": {"a": 12.457, "b": 15.743, "c": 7.571}, "sites": [["Ba", "4a", 0, 0.0506, 0], ["Ba", "4a", 0, 0.2143, 0.4591], ["Ba", "8b", 0.1544, 0.2676, 0.9713], ["Ba", "8b", 0.1636, 0.4779, 0.4622], ["Pd", "4a", 0, 0.3903, 0.7384], ["Pd", "8b", 0.1767, 0.1051, 0.6886], ["O", "4a", 0, 0.197, 0.1271]], "relaxed_in": "r²SCAN", "starting_structure": "a calculated one from the Alexandria database"}, "ground_state": {"method": "r²SCAN", "program": "dft", "energy_above_hull_meV_per_atom": 58, "magnetic_order": "ferromagnetic", "kind_of_order_is_decided_in_this_method": false}, "notes_on_the_results": {"notes": ["In 10²¹ V/m², Vzz comes out as −3.6 (asymmetry 0.93) at Pd1 and −3.91 (asymmetry 0.35) at Pd2. That isn't given as a value, since it's what is left of large parts that cancel, on which our codes have disagreed.", "By Löwdin's projections, O's p orbital along the axis of Vzz holds 1.65 electrons, and the two across it 1.66 each on average. These counts move charge from anions to cations, so they compare only between sites with like neighbours, and to about 0.03 electron. In our tests an imbalance of under 0.2 electron followed the gradient poorly.", "At Ba1, Ba2, Ba3 and Ba4, a coarser mesh of k-points may change the gradient by up to a quarter, or by 0.04 × 10²¹ V/m² where it is small.", "Where the asymmetry is near 1, Vzz's sign and axis say little.", "The remaining notes are on the crystal's structure and ground state.", "The magnetic order is undecided, since a rougher run with opposed spins, which are slight within the atomic spheres, ended near or below parallel spins and wasn't followed up. DFT often gives a metal weak moments that the real one lacks, so this one's may not be real."]}, "run_times": {"this_property": ["r²SCAN single point with electric field gradients, 2 runs (20 atoms, spin-polarised): 13 min (250 k-points) and 20 min (120 k-points) on 16 vCPUs (Intel Xeon).", "r²SCAN single point (20 atoms, 120 k-points, spin-polarised): 20 min on 16 vCPUs (Intel Xeon).", "Together these used 14 vCPU-hours."]}}